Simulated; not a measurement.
{"formula": "CdCr2Se4", "space_group": "Fd-3m", "property": "relaxed structure and ground state", "method": {"name": "vdW-DF3-opt2", "program": "VASP 6.6.1", "in_general": "The crystal is relaxed with density functional theory in VASP, a plane-wave PAW code, using vdW-DF3-opt2, a nonlocal van der Waals functional, with spin. DFT starts from a learned potential's guess (PET-MAD or PET-OMat) where that lies near the starting structure, and from the starting structure too where the guess goes far. A few collinear magnetic orders are tried wherever a moment survives, and the relaxation keeps the starting symmetry unless such an order lowers it. All this is at 0 K, for perfectly ordered crystals, without zero-point energy, spin–orbit coupling or a Hubbard U. VASP gives the energies, forces and stresses, and our own optimiser moves the atoms and the cell, with the stress corrected for the finite cutoff.", "caveats": ["This functional's exchange is a GGA's, which makes a magnetic insulator's gap far too narrow, or closes it. In our test rev-vdW-DF2 gave NiCl₂ 1.0 eV, where HSE06 gave 4.2."]}, "notes": ["This functional's exchange is a GGA's, which makes a magnetic insulator's gap far too narrow, or closes it. In our test rev-vdW-DF2 gave NiCl₂ 1.0 eV, where HSE06 gave 4.2."], "values": {"volume_Å3_per_atom": 22.28, "density_g_per_cm3": 5.67, "formation_energy_eV_per_atom": -0.52, "band_gap_eV": 0.25, "least_direct_gap_eV": 0.34, "magnetic_order": "ferromagnetic", "net_spin_moment_μB_per_formula_unit": 6.0, "largest_atomic_spin_moment_μB": 2.84}, "structure": {"origin_choice": 2, "cell": {"a": 10.766}, "sites": [["Cd", "8a", 0.125, 0.125, 0.125], ["Cr", "16d", 0.5, 0.5, 0.5], ["Se", "32e", 0.2652, 0.2652, 0.2652]], "relaxed_in": "vdW-DF3-opt2", "starting_structure": "a measured one from the Crystallography Open Database", "before_relaxation": {"space_group": "Fd-3m", "origin_choice": 2, "cell": {"a": 10.74}, "sites": [["Cd", "8a", 0.125, 0.125, 0.125], ["Cr", "16d", 0.5, 0.5, 0.5], ["Se", "32e", 0.2644, 0.2644, 0.2644]]}}, "measured": ["Measured at an unlisted temperature: a = 10.740 Å (Raccah et al., Journal of Applied Physics, 1966; COD 9012053). The relaxed volume is 0.7% larger. In the measured cell, the relaxed fractional coordinates put every atom within 0.02 Å of its measured place."], "notes_on_the_results": {"notes": ["Relaxed CdCr₂Se₄: space group Fd-3m, 14 atoms in the primitive cell, 22.28 Å³ per atom, 5.67 g/cm³", "Neighbours: Cd has 4 Se at 2.61 Å [CdSe₄ tetrahedron]. Cr has 6 Se at 2.54 Å [CrSe₆ octahedron, angles 82 to 98°]. Se has 3 Cr at 2.54 Å and 1 Cd at 2.61 Å. The shortest Cr–Cr distance is 3.81 Å.", "Formation energy: −0.520 eV per atom, from hcp Cd (space group P6_3/mmc), antiferromagnetic bcc Cr (space group Im-3m) and trigonal Se (space group P3_121).", "Magnetism: ferromagnetic, with a net moment of 6.00 μB per formula unit (μ₀M = 0.448 T). The moments within atomic spheres, whose radii are about 0.4 of each atom's shortest bond and so grow with it, are Cr 2.84, Se −0.08 μB.", "This is the lowest state found from six collinear starts. On the structure relaxed from parallel spins, rougher runs with fewer k-points give the states these energies in meV per Cr, by the share of Cr–Cr pairs that are opposed: parallel, 0; 1/4 at 3.81 Å and half at 6.59 Å, +14.0; 1/3 at 3.81 Å and 2/3 at 6.59 Å, +17.1; 2/3 at 3.81 Å and 1/3 at 6.59 Å, +47. With each relaxed and with the full k-points, the best other state lies 13.3 meV per Cr higher. The gap depends on that small lead: on the k-points of the final runs in vdW-DF3-opt2, the opposed order at +13.3 meV per Cr has a gap about 0.5 eV wider than this one's. The list leaves out further states, from +60 up.", "Band gap (vdW-DF3-opt2): 0.25 eV, from the top of the valence bands at a point near k = (0.35, 0.35, 0) in the majority spin to the bottom of the conduction bands at Γ in the other. At their nearest, the two edges' k-points lie 0.29 Å⁻¹ apart. The least direct gap within one spin is 0.34 eV, at Γ. Here k is in the reciprocal axes of the conventional cell."]}, "run_times": {"this_calculation": ["VASP, vdW-DF3-opt2 single point, 6 runs (14 atoms): from 51 s (16 k-points, spin-polarised, light settings) to 4.0 min (3×3×3 k-mesh, light settings) on 16 vCPUs, summing to 9.8 min.", "VASP, vdW-DF3-opt2 single point, 4 runs (28 atoms, 32 k-points, spin-polarised): from 4.5 min (light settings) to 6.9 min on 32 vCPUs, summing to 21 min.", "The learned potential PET-OMat, finite-difference Hessian to precondition DFT's relaxation, 2 runs: 10 s (14 atoms) and 12 s (28 atoms) on 4 vCPUs (AMD EPYC).", "VASP, vdW-DF3-opt2 relaxation (14 atoms, 3×3×3 k-mesh, spin-polarised, 3 steps): 3.7 min on 16 vCPUs (AMD EPYC).", "VASP, vdW-DF3-opt2 relaxation (28 atoms, 25 k-points, spin-polarised, 4 steps): 15 min on 32 vCPUs (AMD EPYC).", "VASP, vdW-DF3-opt2 single point with band energies (14 atoms, 4×4×4 k-mesh, bands at 55 k-points, spin-polarised): 7.7 min on 16 vCPUs (Intel Xeon).", "Together these used 25 vCPU-hours."]}}